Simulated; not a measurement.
{"formula": "Y3RuI3", "space_group": "P2_1/m", "property": "Mössbauer parameters", "of": {"nucleus": "99Ru"}, "method": {"name": "r²SCAN+rVV10", "program": "dft", "known_error": "In our tests its isomer shifts missed 11 measured ones by 0.06 mm/s on average, of a range of 1.9."}, "notes": ["The parameters are for atoms at rest. Velocities are for the γ ray of 89.4 keV. The coupling is eQVzz, for the excited level's tabulated quadrupole moment Q of +231 mb (Stone, IAEA, INDC(NDS)-0833, 2021).", "The isomer shift is against Ru metal, from the density at the nucleus by a straight line that is fitted to the measured shifts of 11 sites. Four of those are complex ions, which we calculated in salts of our own choice. We haven't compared this nucleus's calculated couplings with measured ones.", "Spin–orbit coupling is left out, which can move the gradients at and beside I. In our tests it moved some heavy elements' by next to nothing, and Bi's in Bi₂Se₃ by over half."], "values": {"sites": {"Ru": {"isomer_shift_mm_per_s": 0.24, "quadrupole_coupling_mm_per_s": -1.01, "Vzz_1e21_V_per_m2": -13.1, "asymmetry": 0.42, "Vzz_axis": "at 81° to its shortest bond (to Y)"}}}, "structure": {"cell": {"a": 8.703, "b": 4.197, "c": 12.126, "beta": 94.59}, "sites": [["Y", "2e", 0.1041, 0.25, 0.322], ["Y", "2e", 0.1303, 0.25, 0.873], ["Y", "2e", 0.7348, 0.25, 0.8924], ["Ru", "2e", 0.0564, 0.25, 0.0955], ["I", "2e", 0.1465, 0.25, 0.6068], ["I", "2e", 0.575, 0.25, 0.1356], ["I", "2e", 0.6362, 0.25, 0.629]], "relaxed_in": "r²SCAN+rVV10", "starting_structure": "a calculated one from the Materials Project"}, "ground_state": {"method": "r²SCAN+rVV10", "program": "dft", "energy_above_hull_meV_per_atom": 0, "magnetic_order": "none"}, "notes_on_the_results": {"notes": ["By Löwdin's projections, Ru's d orbitals hold 7.54 electrons, and dxy + dx²−y² − (dxz + dyz)/2 − dz² is +0.14, with z along the axis of Vzz. These counts move charge from anions to cations, so they compare only between sites with like neighbours, and to about 0.03 electron. A positive imbalance makes Vzz more positive, but uneven p orbitals, which aren't counted, often outweigh it."]}, "run_times": {"this_property": ["r²SCAN+rVV10 single point with electric field gradients, 2 runs (14 atoms): 21 s (192 k-points) and 38 s (440 k-points) on 16 vCPUs (AMD EPYC).", "r²SCAN+rVV10 single point (14 atoms, 192 k-points): 32 s on 16 vCPUs (AMD EPYC).", "Together these used 24 vCPU-minutes."]}}